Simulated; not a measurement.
{"formula": "Ti4MnCo5", "space_group": "P4/mmm", "property": "magnetic moments under pressure", "method": {"name": "r²SCAN, from cells of slightly less and more volume with the shape and atoms relaxed, at 0 K", "program": "dft", "known_error": "In our tests of r²SCAN on three strongly magnetic metals, the net moment's fall with pressure was within 12% of the measured one in two of them, but three times too small in YFe₂, and in 29 crystals whose d ln m/d ln V was 1 or more, another meta-GGA found no magnetic order in half, and typically differed by a factor of two in the rest."}, "notes": ["The remaining notes are on the crystal's structure and ground state.", "r²SCAN puts the magnetic metals Cr, Fe and Co too low in energy beside many of their compounds, so one that has been made can seem unstable, most of all where that element is among its competing phases.", "r²SCAN can give a metal moments that are too large, or that the real one lacks, and can choose the wrong order."], "structure": {"cell": {"a": 2.978, "c": 14.717}, "sites": [["Ti", "2g", 0, 0, 0.1934], ["Ti", "2g", 0, 0, 0.3978], ["Mn", "1a", 0, 0, 0], ["Co", "1d", 0.5, 0.5, 0.5], ["Co", "2h", 0.5, 0.5, 0.099], ["Co", "2h", 0.5, 0.5, 0.2973]], "relaxed_in": "r²SCAN", "starting_structure": "a calculated one from the Alexandria database"}, "values": {"log_moment_slope_with_log_volume": 1.36, "hydrostatic_bulk_modulus_GPa": 161}, "ground_state": {"method": "r²SCAN", "program": "dft", "energy_above_hull_meV_per_atom": 19, "magnetic_order": "ferromagnetic"}, "notes_on_the_results": {"notes": ["With 2% less and more volume (steps of 0.02 in ln V), and the shape and atoms relaxed, in the same magnetic order, the pressure changes by +3.36 and −3.08 GPa, which is a bulk modulus of 161 GPa. Each 1% of volume changes a by 0.33% and c by 0.35%.", "The integral of the spin density's size, which is 1.33 μB per atom, changes by −2.72% when squeezed and by +2.71% when stretched, so d ln m/d ln V is 1.36. The net moment changes by −0.021 and +0.018 μB per formula unit."]}, "run_times": {"this_property": ["r²SCAN relaxation in a fixed cell, 5 runs (10 atoms, 676 k-points, spin-polarised): from 13 s (1 step) to 43 s (3 steps) on 16 vCPUs, summing to 2.1 min."]}}